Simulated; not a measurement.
{"title": "Selective deposition: binding and first reactions of Hf(NMe₂)₄ [tetrakis(dimethylamido)hafnium] on bare CoSi₂(111), ending in a Si–Co–Si trilayer", "notation": "A star marks what is bound to the surface. NMe₂ is dimethylamido.", "series": [{"series": "Selective deposition: Hf(NMe₂)₄ [tetrakis(dimethylamido)hafnium] on each surface", "what_changes": "the surface"}, {"series": "Selective deposition: each precursor on bare CoSi₂(111), ending in a Si–Co–Si trilayer", "what_changes": "the precursor"}], "method": {"slab": "The slab was cut from the bulk crystal, with 3 Si–Co–Si trilayers. The lowest is held at the bulk's places. For this record DFT relaxed all but the 27 held atoms of the slab's 81 (Co₂₇Si₅₄), in a periodic cell of 11.26 by 11.26 Å at 120° (1.10 nm²) that is 30 Å high.", "dft": "Plane-wave PAW DFT in our DFT code, with a cutoff of 510 eV (around which the plane waves fade out), a 3×3 mesh of k-points shifted from Γ by 0.5 and 0.5 of a step, Gaussian smearing of 0.2 eV and a dipole correction. Each gas is one molecule in a box, at the same cutoff. Structures were converged on r²SCAN+rVV10's own forces, to 0.03 eV/Å unless a doubt says otherwise, by our optimiser, in which a learned potential only chooses the next point. Each energy is then a single point with a search for lower electronic states, magnetic ones included. The values in optB88-vdW, rev-vdW-DF2 and RPBE are such single points on r²SCAN+rVV10's structures, and not those methods' own minima or saddles. RPBE has no dispersion term, so can put a state that dispersion binds, as it does a large adsorbed molecule, far too high.", "search_for_poses": "Poses of the whole molecule were proposed by the learned potential PET-MAD-S 1.6.0 and another learned potential, from 240 starts and by brief heating. DFT relaxed 4 of the lowest. The bound state is the lowest that stayed whole, of those and of the reactions' own starts, and a lower one may exist.", "search_for_reactions": "The sorts of reaction were chosen by rule, from the molecule's groups and the face's sites. Each was searched with the potential PET-MAD (PET-MAD-S 1.6, learned from r²SCAN without spin), with D3(BJ) added, from many docked starts at a few sites of each kind and from the lowest poses, by climbing from half-made bonds and by driving them. DFT followed the likeliest paths of the likeliest sorts, going by their tops and by how firmly their products are held. A product is its own path's, and a lower one may lie at another site. A saddle has a negative curvature in DFT, and was followed down on both sides. No barrier was searched for between the gas, the bound state and a path's own start. A lower path, or another reaction altogether, may exist.", "warnings": "The optimiser's points go through the program's interface for dynamics, which can warn of a trajectory's energy whenever the search jumps to an unrelated structure. A real change of electronic state at a given structure shows against its single point, and is then listed as a doubt.", "states": "All of these are r²SCAN+rVV10's, unless a key names another method. An atom's number is its place in the cell, and a bonded neighbour is any atom within about 1.3 times the sum of the covalent radii, which at a saddle can be a mere contact. Energies count from the surface before the step, with any arriving gas far away. An imaginary wavenumber is from DFT's curvature along a direction that the optimiser's model gave, so its size is a lower limit. Where a molecule has no bound empty level, its LUMO is a state of its box. The dipole is the whole cell's, and is positive where its positive end is on top. Lists of vibrations hold the other atoms still, and so can give a smaller imaginary one. Positions are those of the molecule and the atoms that hold it, with the vacuum along +z."}, "known_errors": ["This method's transition states missed our check against measurements: r²SCAN+rVV10 put 18 of 19, mostly of small molecules on silicon and metals, lower against the gas than experiments do, and was off by 0.38 eV on average (76% of their mean size, or 3.7 decades in a rate at 250 °C), and rev-vdW-DF2 by 0.30 eV (59%). A second check judged r²SCAN+rVV10's mean errors by pass marks that we fixed beforehand. Its measurements are mostly of small molecules, and its desorptions mostly of weakly bound ones, near 200 K. The 55 free-energy barriers to desorption from metals were 22% off, mostly too high, which passes, but is no better than guessing one value for all (rev-vdW-DF2 was 30% off, mostly too low, and misses). Without Au and Ag r²SCAN+rVV10's error is 32%, which would miss. The 31 on bare oxides and graphite were 18% off, which passes (rev-vdW-DF2 was 29% off, and misses). The 20 prefactors of desorption were 1.5 decades off, mostly too high, which only just passes, but is no better than guessing one value for all. The 16 free-energy barriers to a first reaction on metals were 26% off, mostly too low, which misses (rev-vdW-DF2 was 26% off, mostly too low, and misses). The 14 free-energy barriers to a layer's decomposition on metals were 51% off, mostly too high, which misses, and is no better than guessing one value for all (rev-vdW-DF2 was 50% off, and misses). The worst was four times too high, in a perfect layer that left its fragments no free site, and 3 more layers gave no value. The 10 chances that a precursor reacts at a collision were 4.2 decades off, too high in 8, which misses, and is no better than guessing one value for all (rev-vdW-DF2 was 4.0 decades off, too high in 8, and misses). About half of those references are our estimates from the dose that saturates a face, whereas the calculation is for its best site. The 12 chances that H₂ or CH₄ reacts at a collision with a metal were 1.6 decades off, too high in 12, which passes (rev-vdW-DF2 was 1.0 decades off, too high in 10, and passes). The 43 full layers' densities were 27% off, which misses. On metals the outcome was right for 42 of 43 molecules that react on heating, and 18 of 27 that leave whole, which misses. Another 5 of its slowest cases hadn't ended. No rate was checked for a precursor of Mo, Ru or Hf, on a native oxide, or for any precursor on a layer.", "In r²SCAN+rVV10, 39 bound states moved by 0.02 eV on average (1% of the binding), and by 0.2 eV at most. The tops of 34 fastest reactions moved by 0.11 eV (11% of the barrier): four were lower by 0.1 to 0.5 eV, and three were higher, the worst by 0.8 and 1.2 eV. Once a slower reaction's top fell by 0.5 eV, which made it the fastest. Both searches share their potentials and their rules for sites, so they can miss the same path.", "Four cases with cobalt's spin, three of them on its oxide, were repeated in VASP as r²SCAN+rVV10 single points. Of their 14 energies, 12 agree within 0.03 eV (by 1% of their mean size, on average). The other two are 0.4 and 1.1 eV higher in VASP (32% and 24%), which kept another spin in the first, and probably another electronic state in the second. Two repeats on the metal didn't finish.", "Outside the rates, energies are electronic ones, extrapolated to no smearing, with no zero-point, thermal or entropy terms and no spin–orbit coupling. They hold for this slab and coverage, and the slab's size wasn't varied for this case.", "The face is one ideal slab, without steps, defects or impurities other than any that its description names, and it carries one such molecule in each cell.", "These are calculated steps on ideal slabs, and no forecast of whether or where a film grows, even where the methods agree. A rule that we built on such steps called 22 of 50 published cases of selective deposition rightly (44%), where always saying “no selectivity” gets 25."], "binding": {"value": {"quantity": "adsorption energy, which is negative where it binds. With its sign turned it's the barrier to desorption, if none lies in the way of adsorption", "eV": {"r²SCAN+rVV10": -3.89, "optB88-vdW": -3.08, "rev-vdW-DF2": -3.15, "RPBE": -0.08}, "agreement": "The slab's 3 methods with dispersion agree on the sign, and span 0.81 eV, or 21% of r²SCAN+rVV10's value. RPBE, without dispersion, has the same sign as r²SCAN+rVV10."}, "relaxed_poses_above_the_lowest_in_r²SCAN+rVV10_eV": "0.00, 0.00, 0.68, 0.79. These are the relaxations' own energies, before any search for a lower magnetic state.", "held_by": "3 bonds between its N and the face's Si and 4 bonds between its Hf and the face's Si", "shortest_distances_Å": {"its N to the face's Si": 1.87, "its Hf to the face's Si": 2.85}, "its_most_stretched_bond": "Hf–N, by 13%", "states": {"the surface alone": {"bonded_neighbours_Å": {"Si77": "Co69 2.26, Co68 2.27, Co72 2.27, Si56 2.60, Si60 2.61, Si59 2.61", "Si80": "Co72 2.26, Co71 2.26, Co66 2.27, Si59 2.60, Si63 2.60, Si62 2.61"}, "bader_charges_e": {"Si77": 0.41, "Si80": 0.41}, "work_function_eV": 5.33, "dipole_e_Å": -0.06}, "the free molecule": {"bonded_neighbours_Å": {"Hf82": "N111 2.03, N84 2.03, N93 2.03, N102 2.04", "N84": "C85 1.44, C83 1.45, Hf82 2.03", "N93": "C92 1.44, C94 1.45, Hf82 2.03"}, "bader_charges_e": {"Hf82": 2.4, "N84": -1.27, "N93": -1.27}, "homo_lumo_gap_eV": {"r²SCAN+rVV10": 4.44}}, "the bound molecule": {"bonded_neighbours_Å": {"Si77": "N84 1.87, Co69 2.26, Co68 2.28, Co72 2.30, Si56 2.58, Si60 2.60, Si59 2.72, Hf82 2.85", "Si80": "N93 1.87, Co66 2.26, Co71 2.28, Co72 2.29, Si62 2.59, Si63 2.60, Si59 2.72, Hf82 2.85", "Hf82": "N102 2.08, N93 2.28, N84 2.29, N111 2.29, Si77 2.85, Si80 2.85, Si76 2.86, Si59 3.29", "N84": "C85 1.48, C83 1.48, Si77 1.87, Hf82 2.29", "N93": "C92 1.48, C94 1.48, Si80 1.87, Hf82 2.28"}, "bader_charges_e": {"Si77": 0.88, "Si80": 0.89, "Hf82": 2.22, "N84": -1.48, "N93": -1.48, "sum over the atoms from the gas": -0.68}, "work_function_eV": 3.32, "dipole_e_Å": 1.12}}, "vibrations": {"method": "r²SCAN+rVV10, harmonic, with imaginary wavenumbers written as negative", "moving_atoms": "C8H24HfN4Si4", "zero_point_energy_less_the_reactants_eV": 0.26, "wavenumbers_per_cm": [3173, 3115, 3113, 3107, 3106, 3105, 3104, 3102, 3072, 3071, 3066, 3065, 3056, 3056, 3001, 2999, 2991, 2990, 2982, 2982, 2951, 2939, 2921, 2913, 1517, 1513, 1509, 1505, 1491, 1488, 1486, 1485, 1474, 1471, 1468, 1466, 1460, 1460, 1456, 1452, 1447, 1440, 1437, 1435, 1423, 1409, 1408, 1405, 1265, 1232, 1231, 1218, 1166, 1163, 1159, 1148, 1138, 1119, 1119, 1114, 1103, 1101, 1099, 1097, 1075, 1030, 1030, 1027, 957, 904, 900, 886, 558, 553, 551, 532, 493, 483, 456, 445, 398, 389, 387, 387, 366, 358, 357, 348, 344, 340, 336, 327, 309, 308, 307, 292, 279, 262, 259, 253, 246, 243, 236, 220, 218, 203, 199, 185, 183, 164, 161, 146, 146, 136, 134, 116, 106, 97, 83, 82, 79, 60, 56]}, "positions_Å": "Si76 3.76 8.60 13.64; Si77 1.80 11.94 13.65; Si80 5.72 11.94 13.65; Hf82 3.76 10.84 15.41; C83 1.63 13.32 16.08; N84 1.76 11.96 15.52; C85 0.75 11.11 16.19; H86 0.65 13.73 15.80; H87 1.69 13.28 17.17; H88 2.40 13.98 15.69; H89 0.96 11.07 17.26; H90 0.77 10.10 15.78; H91 -0.25 11.52 16.02; C92 6.76 11.11 16.19; N93 5.75 11.96 15.52; C94 5.88 13.32 16.09; H95 6.55 11.08 17.26; H96 6.74 10.10 15.78; H97 7.76 11.52 16.02; H98 5.11 13.98 15.68; H99 6.86 13.73 15.80; H100 5.82 13.28 17.17; C101 3.76 9.83 18.57; N102 3.76 10.79 17.49; C103 3.75 12.10 18.12; H104 3.76 8.80 18.22; H105 2.88 9.96 19.22; H106 4.64 9.96 19.22; H107 3.75 12.91 17.39; H108 2.87 12.24 18.76; H109 4.64 12.24 18.76; C110 2.55 7.92 16.08; N111 3.76 8.56 15.52; C112 4.97 7.92 16.08; H113 1.69 8.15 15.46; H114 2.67 6.84 16.09; H115 2.34 8.27 17.10; H116 5.83 8.15 15.45; H117 5.18 8.27 17.10; H118 4.84 6.84 16.09"}, "reactions": [{"sort": "scission of one of its C–H bonds", "equation": "Hf(NMe₂)₄ → C₈H₂₃HfN₄* + H*, by C–H scission", "reacting_bonds": {"where_the_path's_search_began": "at a C bonded to three H and one N, with the molecule's H brought to a Si atom bonded to three Co and three Si, and its C to a Si atom bonded to three Co and three Si", "bonds_to_break": ["C112–H116"], "pairs_that_the_search_drew_together": ["H116–Si79", "C112–Si76"]}, "outcome": "One saddle was found on the path.", "values": [{"quantity": "barrier, from the bound molecule to the highest saddle", "eV": {"r²SCAN+rVV10": 1.28, "optB88-vdW": 1.29, "rev-vdW-DF2": 1.23, "RPBE": 1.35}, "agreement": "The slab's 3 methods with dispersion span 0.06 eV, or 5% of r²SCAN+rVV10's value."}, {"quantity": "energy of the highest saddle, from the reactants apart", "eV": {"r²SCAN+rVV10": -2.61, "optB88-vdW": -1.78, "rev-vdW-DF2": -1.92, "RPBE": 1.27}, "agreement": "The slab's 3 methods with dispersion agree on the sign, and span 0.83 eV, or 32% of r²SCAN+rVV10's value. RPBE, without dispersion, has the opposite sign to r²SCAN+rVV10."}, {"quantity": "reaction energy with all the products on the surface, from the reactants apart", "eV": {"r²SCAN+rVV10": -2.96, "optB88-vdW": -2.18, "rev-vdW-DF2": -2.23, "RPBE": 0.89}, "agreement": "The slab's 3 methods with dispersion agree on the sign, and span 0.78 eV, or 26% of r²SCAN+rVV10's value. RPBE, without dispersion, has the opposite sign to r²SCAN+rVV10."}], "states": [{"state": "the path's start", "is": "a minimum", "energy_eV": -3.89, "lengths_Å": {"C112–H116": 1.09, "H116–Si79": 2.61, "C112–Si76": 2.81}, "bonded_neighbours_Å": {"Si76": "N111 1.88, Co67 2.27, Co68 2.28, Co71 2.28, Si55 2.60, Si58 2.60, Si59 2.70, Hf82 2.86", "Si79": "Co65 2.25, Co70 2.25, Co71 2.31, Si62 2.55, Si58 2.55, Si61 2.57", "C112": "H117 1.09, H116 1.09, H118 1.09, N111 1.48", "H116": "C112 1.09"}, "bader_charges_e": {"Si76": 0.88, "Si79": 0.32, "C112": 0.31, "H116": 0.03, "sum over the atoms from the gas": -0.67}, "work_function_eV": 3.31, "dipole_e_Å": 1.13, "other_bonds_since_the_reactants": "Si59–Hf82, Si76–Hf82, Si76–N111, Si77–Hf82, Si77–N84, Si80–Hf82 and Si80–N93 formed"}, {"state": "the saddle", "is": "a saddle", "energy_eV": -2.61, "lengths_Å": {"C112–H116": 1.53, "H116–Si79": 2.61, "C112–Si76": 2.72}, "imaginary_wavenumber_per_cm": 950, "bonded_neighbours_Å": {"Si76": "N111 1.86, Co67 2.25, Co68 2.28, Co71 2.30, Si55 2.56, Si59 2.59, Si58 2.61", "Si79": "Co65 2.24, Co70 2.25, Co71 2.31, Si58 2.54, Si62 2.58, Si61 2.58", "C112": "H117 1.09, H118 1.09, N111 1.46, Hf82 2.37", "H116": "Co71 1.75, Hf82 2.14"}, "bader_charges_e": {"Si76": 1.0, "Si79": 0.35, "C112": 0.03, "H116": -0.07, "sum over the atoms from the gas": -1.02}, "work_function_eV": 3.46, "dipole_e_Å": 1.04, "other_bonds_since_the_reactants": "Si59–Hf82, Co71–H116, Si76–N111, Si77–N84, Si80–Hf82, Si80–N93, Hf82–C112 and Hf82–H116 formed"}, {"state": "the path's end", "is": "a minimum", "energy_eV": -2.96, "lengths_Å": {"C112–H116": 2.19, "H116–Si79": 2.61, "C112–Si76": 2.86}, "bonded_neighbours_Å": {"Si76": "N111 1.84, Co67 2.27, Co71 2.30, Co68 2.33, Si59 2.60, Si55 2.62, Si58 2.63", "Si79": "Co70 2.24, Co65 2.24, Co71 2.32, Si58 2.54, Si61 2.58, Si62 2.61", "C112": "H118 1.09, H117 1.09, N111 1.48, Hf82 2.23", "H116": "Co71 1.50, Hf82 2.30"}, "bader_charges_e": {"Si76": 1.05, "Si79": 0.38, "C112": -0.07, "H116": -0.28, "sum over the atoms from the gas": -1.36}, "work_function_eV": 3.48, "dipole_e_Å": 1.03, "other_bonds_since_the_reactants": "Co71–H116, Si76–N111, Si77–N84, Si80–Hf82, Si80–N93, Hf82–C112 and Hf82–H116 formed"}], "vibrations_at_its_top": {"method": "r²SCAN+rVV10, harmonic, with imaginary wavenumbers written as negative", "moving_atoms": "C8H24HfN4Si4", "zero_point_energy_less_the_reactants_eV": 0.08, "wavenumbers_per_cm": [3123, 3120, 3117, 3113, 3110, 3098, 3088, 3080, 3068, 3066, 3060, 3041, 3038, 3003, 2992, 2992, 2978, 2974, 2968, 2957, 2946, 2921, 2915, 1518, 1507, 1504, 1492, 1490, 1486, 1483, 1482, 1479, 1469, 1467, 1465, 1464, 1460, 1458, 1450, 1441, 1437, 1432, 1426, 1412, 1406, 1262, 1238, 1235, 1221, 1205, 1182, 1164, 1161, 1153, 1145, 1134, 1124, 1122, 1112, 1103, 1100, 1094, 1075, 1063, 1040, 1033, 998, 959, 920, 913, 876, 714, 584, 560, 546, 531, 491, 469, 458, 429, 416, 398, 393, 382, 377, 371, 366, 362, 356, 345, 341, 335, 322, 305, 304, 299, 293, 287, 283, 281, 267, 254, 242, 233, 226, 223, 211, 199, 194, 178, 172, 166, 149, 136, 132, 113, 104, 95, 80, 65, 59, 40, -957]}, "positions_Å": {"the saddle": "Si55 1.88 7.57 12.12; Si58 5.67 7.65 12.18; Si59 3.76 10.83 12.16; Si61 9.40 7.57 12.12; Si62 7.50 10.83 12.15; Co65 9.38 9.77 12.90; Co67 3.79 6.52 12.83; Co68 1.87 9.75 12.74; Co70 7.54 6.51 12.96; Co71 5.60 9.83 13.05; Si76 3.69 8.65 13.56; Si77 1.83 11.89 13.59; Si79 7.54 8.67 13.55; Si80 5.83 12.02 13.69; Hf82 3.97 11.02 15.51; C83 1.50 13.09 16.06; N84 1.76 11.77 15.44; C85 0.83 10.82 16.07; H86 0.47 13.40 15.84; H87 1.62 13.01 17.14; H88 2.17 13.85 15.66; H89 1.04 10.79 17.14; H90 0.95 9.83 15.64; H91 -0.21 11.13 15.91; C92 7.12 11.28 16.17; N93 6.03 12.06 15.55; C94 6.12 13.42 16.11; H95 6.89 11.14 17.23; H96 7.23 10.31 15.69; H97 8.07 11.81 16.07; H98 5.32 14.06 15.72; H99 7.08 13.87 15.82; H100 6.07 13.37 17.19; C101 3.71 10.42 18.65; N102 3.81 11.36 17.56; C103 3.84 12.69 18.14; H104 3.58 9.39 18.31; H105 2.85 10.65 19.29; H106 4.61 10.44 19.30; H107 3.85 13.48 17.39; H108 2.95 12.86 18.78; H109 4.72 12.83 18.79; C110 2.65 7.90 16.10; N111 3.58 8.79 15.41; C112 4.92 8.91 15.98; H113 1.73 7.80 15.53; H114 3.10 6.90 16.19; H115 2.40 8.28 17.10; H116 5.48 9.68 14.79; H117 4.90 8.98 17.07; H118 5.61 8.11 15.68", "the path's end": "Si55 1.89 7.56 12.13; Si58 5.67 7.65 12.17; Si59 3.76 10.83 12.16; Si61 9.39 7.57 12.11; Si62 7.50 10.85 12.13; Co65 9.37 9.77 12.90; Co67 3.79 6.54 12.87; Co68 1.86 9.74 12.72; Co70 7.54 6.50 12.96; Co71 5.62 9.84 13.02; Si76 3.73 8.68 13.62; Si77 1.85 11.88 13.60; Si79 7.54 8.66 13.55; Si80 5.81 12.02 13.73; Hf82 3.97 11.14 15.78; C83 1.50 13.09 16.06; N84 1.74 11.77 15.45; C85 0.76 10.85 16.05; H86 0.50 13.44 15.79; H87 1.58 13.01 17.14; H88 2.22 13.83 15.69; H89 0.94 10.79 17.13; H90 0.83 9.86 15.60; H91 -0.26 11.22 15.88; C92 7.13 11.30 16.19; N93 6.05 12.10 15.59; C94 6.17 13.46 16.12; H95 6.95 11.22 17.27; H96 7.18 10.30 15.77; H97 8.09 11.80 16.02; H98 5.39 14.11 15.72; H99 7.14 13.88 15.85; H100 6.10 13.43 17.21; C101 3.45 10.82 18.82; N102 3.75 11.73 17.72; C103 3.81 13.08 18.25; H104 3.27 9.80 18.46; H105 2.54 11.14 19.35; H106 4.26 10.78 19.55; H107 3.91 13.82 17.46; H108 2.90 13.32 18.82; H109 4.66 13.20 18.94; C110 2.50 8.03 16.06; N111 3.50 8.92 15.44; C112 4.70 9.10 16.27; H113 1.62 7.92 15.43; H114 2.94 7.04 16.19; H115 2.20 8.42 17.03; H116 5.55 10.06 14.50; H117 4.49 8.77 17.29; H118 5.58 8.57 15.90"}}, {"sort": "scission of its Hf–NMe₂ bond", "equation": "Hf(NMe₂)₄ → Hf(NMe₂)₃* + NMe₂*", "reacting_bonds": {"where_the_path's_search_began": "with the molecule's Hf brought to a Si atom bonded to three Co and three Si, and its N to a Si atom bonded to three Co and three Si", "bonds_to_break": ["Hf82–N93"], "pairs_that_the_search_drew_together": ["Hf82–Si76", "N93–Si80"]}, "outcome": "One saddle was found on the path.", "doubts": ["Some of these results are doubtful; see the notes after them."], "values": [{"quantity": "barrier, from the bound molecule to the highest saddle", "eV": {"r²SCAN+rVV10": 0.57, "optB88-vdW": 0.56, "rev-vdW-DF2": 0.56, "RPBE": 0.48}, "agreement": "The slab's 3 methods with dispersion span 0.01 eV, or 2% of r²SCAN+rVV10's value."}, {"quantity": "energy of the highest saddle, from the reactants apart", "eV": {"r²SCAN+rVV10": -3.31, "optB88-vdW": -2.52, "rev-vdW-DF2": -2.59, "RPBE": 0.4}, "agreement": "The slab's 3 methods with dispersion agree on the sign, and span 0.79 eV, or 24% of r²SCAN+rVV10's value. RPBE, without dispersion, has the opposite sign to r²SCAN+rVV10."}, {"quantity": "reaction energy with all the products on the surface, from the reactants apart", "eV": {"r²SCAN+rVV10": -3.67, "optB88-vdW": -2.79, "rev-vdW-DF2": -2.9, "RPBE": 0.14}, "agreement": "The slab's 3 methods with dispersion agree on the sign, and span 0.88 eV, or 24% of r²SCAN+rVV10's value. RPBE, without dispersion, has the opposite sign to r²SCAN+rVV10."}], "states": [{"state": "the saddle", "is": "a saddle", "energy_eV": -3.31, "lengths_Å": {"Hf82–N93": 3.28, "Hf82–Si76": 2.76, "N93–Si80": 1.8}, "imaginary_wavenumber_per_cm": 149, "bonded_neighbours_Å": {"Si76": "N111 1.87, Co67 2.24, Co71 2.29, Co68 2.30, Si58 2.57, Si55 2.60, Si59 2.74, Hf82 2.76", "Si80": "N93 1.80, Co71 2.27, Co72 2.27, Co66 2.31, Si63 2.64, Si62 2.67, Si59 2.84, Hf82 2.78", "Hf82": "N102 2.05, N84 2.27, N111 2.30, Si77 2.74, Si76 2.76, Si80 2.78, Si59 3.16", "N93": "C92 1.45, C94 1.45, Si80 1.80"}, "bader_charges_e": {"Si76": 0.87, "Si80": 0.82, "Hf82": 2.11, "N93": -1.46, "sum over the atoms from the gas": -0.71}, "work_function_eV": 3.35, "dipole_e_Å": 1.12, "other_bonds_since_the_reactants": "Si59–Hf82, Si76–N111, Si77–Hf82 and Si77–N84 formed"}, {"state": "the path's end", "is": "a minimum", "energy_eV": -3.67, "lengths_Å": {"Hf82–N93": 3.77, "Hf82–Si76": 2.75, "N93–Si80": 1.85}, "bonded_neighbours_Å": {"Si76": "N111 1.87, Co67 2.24, Co68 2.30, Co71 2.31, Si58 2.56, Si55 2.59, Si59 2.75, Hf82 2.75", "Si80": "N93 1.85, Co72 2.25, Co71 2.26, Co66 2.31, Si63 2.66, Si62 2.71, Si59 2.79, Hf82 2.74", "Hf82": "N102 2.06, N84 2.27, N111 2.29, Si77 2.72, Si80 2.74, Si76 2.75, Si59 3.13", "N93": "C92 1.47, C94 1.47, Si80 1.85, Co66 2.05"}, "bader_charges_e": {"Si76": 0.85, "Si80": 0.69, "Hf82": 2.08, "N93": -1.41, "sum over the atoms from the gas": -0.75}, "work_function_eV": 3.31, "dipole_e_Å": 1.15, "other_bonds_since_the_reactants": "Si59–Hf82, Co66–N93, Si76–N111, Si77–Hf82, Si77–N84 and Si80–Hf82 formed"}], "notes_on_the_results": {"doubts": ["In the saddle the molecule comes within 2.5 Å of its periodic image, so the values are those of a crowded layer."]}}], "rates": {"about": "Rates are by transition-state theory, from each named method's energies on r²SCAN+rVV10's structures, with a value for each temperature. The spread is the range of the methods' logarithms. rev-vdW-DF2 and optB88-vdW are close kin, so their agreement shows little. Gases are ideal, with their translation, rigid rotation, symmetry number and spin. Calculated vibrations are r²SCAN+rVV10's harmonic ones, of the whole molecule and of the surface's light atoms that it engages. A small imaginary one counts as real, and any under 50 cm⁻¹ is raised to that. Every site is taken to cover 0.2 nm², to match the calculated one, to ignore its neighbours and to trap each molecule that strikes it while it's empty. Desorption follows from that by detailed balance. “At once” marks a constant over kT/h, about 10¹³ s⁻¹, where this theory fails and no spread is given. A reaction's rate is how fast an unreacted site is converted for good, if that were its only reaction. A product can fall back until its by-product leaves, or until a further step uses it up, which is assumed to take a second. Only the time that a site spends unreacted is counted, so a rate can exceed that step's. An H atom that splits off an arriving molecule on a metal is assumed not to return. The rate includes the wait for a molecule, so it can't exceed the collisions, and methods that all reach that limit may still differ on the barrier. Tunnelling, other conformers and a weakly bound molecule's free gliding are left out, so the spread isn't the whole error. These are single steps on an ideal face, and not rates of growth.", "celsius": [150, 250, 350, 450], "gas_pressure_Pa": 10, "log10_collisions_with_a_site_per_second": [4.1, 4.1, 4.0, 4.0], "the_whole_molecule": {"vibrations": "calculated", "entropy_of_adsorption_J_per_mol_K_at_250_C_and_1_bar": -325, "desorption": {"log10_prefactor_per_second_at_250_C": 24.9, "arrhenius_activation_energy_eV_at_250_C": {"r²SCAN+rVV10": 3.69, "rev-vdW-DF2": 2.95, "optB88-vdW": 2.88}, "log10_rate_constant_per_second": {"r²SCAN+rVV10": [-19.0, -10.6, -4.9, -0.9], "rev-vdW-DF2": [-10.3, -3.5, 1.0, 4.3], "optB88-vdW": [-9.4, -2.8, 1.6, 4.8], "spread": [9.6, 7.8, 6.5, 5.7]}}, "log10_share_of_sites_taken_if_it_did_not_react": {"r²SCAN+rVV10": [0.0, 0.0, 0.0, 0.0], "rev-vdW-DF2": [0.0, 0.0, 0.0, -0.4], "optB88-vdW": [0.0, 0.0, 0.0, -0.8], "spread": [0.0, 0.0, 0.0, 0.8]}}, "reactions": [{"equation": "Hf(NMe₂)₄ → C₈H₂₃HfN₄* + H*, by C–H scission", "note": "By r²SCAN+rVV10 at 150 °C its H could return within a second, so its rate holds only if that H is carried off.", "vibrations": "calculated", "over_its_transition_state_from_the_bound_molecule": {"log10_prefactor_per_second_at_250_C": 12.2, "arrhenius_activation_energy_eV_at_250_C": {"r²SCAN+rVV10": 1.12, "rev-vdW-DF2": 1.07, "optB88-vdW": 1.13}, "log10_rate_constant_per_second": {"r²SCAN+rVV10": [-1.1, 1.5, 3.2, 4.5], "rev-vdW-DF2": [-0.5, 1.9, 3.6, 4.8], "optB88-vdW": [-1.2, 1.3, 3.1, 4.4], "spread": [0.7, 0.6, 0.5, 0.4]}}, "log10_reverse_rate_constant_per_second": {"r²SCAN+rVV10": [8.8, 9.6, 10.1, 10.5], "rev-vdW-DF2": [9.3, 10.0, 10.4, 10.7], "optB88-vdW": [8.3, 9.2, 9.7, 10.2], "spread": [1.0, 0.8, 0.7, 0.5]}, "log10_chance_that_a_colliding_molecule_reacts_before_it_leaves": {"r²SCAN+rVV10": [0.0, 0.0, 0.0, 0.0], "rev-vdW-DF2": [0.0, 0.0, 0.0, -0.1], "optB88-vdW": [0.0, 0.0, 0.0, -0.6], "spread": [0.0, 0.0, 0.0, 0.6]}, "log10_rate_per_site_per_second_if_it_were_the_only_reaction": {"r²SCAN+rVV10": [-1.1, 1.5, 3.2, 3.9], "rev-vdW-DF2": [-0.5, 1.9, 3.5, 3.9], "optB88-vdW": [-1.2, 1.3, 3.0, 3.4], "spread": [0.7, 0.6, 0.5, 0.5]}}, {"equation": "Hf(NMe₂)₄ → Hf(NMe₂)₃* + NMe₂*", "note": "By r²SCAN+rVV10 at 150 °C its product mostly falls back, so its rate rests on the assumed further step, and would be higher if that is quicker, as when its parts move apart on the metal or one of them desorbs.", "vibrations": "calculated", "over_its_transition_state_from_the_bound_molecule": {"log10_prefactor_per_second_at_250_C": 13.2, "log10_rate_constant_per_second": {"r²SCAN+rVV10": [6.6, 7.9, 8.7, 9.3], "rev-vdW-DF2": [6.8, 8.0, 8.9, 9.4], "optB88-vdW": [6.8, 8.0, 8.8, 9.4], "spread": [0.2, 0.1, 0.2, 0.1]}}, "log10_rate_per_site_per_second_if_it_were_the_only_reaction": {"r²SCAN+rVV10": [-2.5, -2.0, -1.7, -1.5], "rev-vdW-DF2": [-2.9, -2.3, -2.0, -2.1], "optB88-vdW": [-3.4, -2.7, -2.3, -2.8], "spread": [0.9, 0.7, 0.6, 1.3]}}]}, "run_times": ["placing of the adsorbate's starts, by geometry alone: 6 s on 4 vCPUs (Intel Xeon).", "relaxations with a learned potential, and not DFT, 2 runs (118 atoms): 8 to 52 s each on one shared H100.", "anneals by molecular dynamics, and relaxations with a learned potential, and not DFT, 3 runs (118 atoms): 20 to 57 s each on one shared H100.", "search for poses with the learned potential PET-MAD-S 1.6.0 and D3 (118 atoms): 2,345 s on 16 vCPUs (AMD EPYC).", "r²SCAN+rVV10 relaxation in our DFT code, with the learned potential PET-MAD choosing the steps, 6 runs (81 to 118 atoms): 94 to 282 s each on 16 vCPUs (AMD EPYC, Intel Xeon).", "r²SCAN+rVV10 single point in our DFT code, with a search for lower electronic states, 9 runs (81 to 118 atoms): 437 to 1,833 s each on 16 vCPUs (AMD EPYC, Intel Xeon).", "r²SCAN+rVV10 relaxation of a molecule in our DFT code, with the learned potential PET-MAD choosing the steps (37 atoms): 169 s on 16 vCPUs (AMD EPYC).", "r²SCAN+rVV10 single point of a molecule in our DFT code, with a search for lower electronic states (37 atoms): 47 s on 16 vCPUs (AMD EPYC).", "search for the step's paths with the learned potential PET-MAD and D3(BJ), 2 runs (118 atoms): 3,670 to 5,262 s each on 16 vCPUs (AMD EPYC, Intel Xeon).", "r²SCAN+rVV10 search for saddles and their ends in our DFT code, with the learned potential PET-MAD choosing the steps, 2 runs (118 atoms): 1,727 to 2,720 s each on 32 vCPUs (AMD EPYC, Intel Xeon).", "rev-vdW-DF2 single point of a molecule in our DFT code, with a search for lower electronic states (37 atoms): 23 s on 16 vCPUs (AMD EPYC).", "optB88-vdW single point of a molecule in our DFT code, with a search for lower electronic states (37 atoms): 24 s on 16 vCPUs (AMD EPYC).", "RPBE single point of a molecule in our DFT code, with a search for lower electronic states (37 atoms): 21 s on 16 vCPUs (AMD EPYC).", "rev-vdW-DF2 single point in our DFT code, with a search for lower electronic states, 2 runs (81 to 118 atoms): 571 to 668 s each on 16 vCPUs (Intel Xeon).", "optB88-vdW single point in our DFT code, with a search for lower electronic states, 2 runs (81 to 118 atoms): 304 to 420 s each on 16 vCPUs (AMD EPYC, Intel Xeon).", "RPBE single point in our DFT code, with a search for lower electronic states, 2 runs (81 to 118 atoms): 157 to 233 s each on 16 vCPUs (AMD EPYC).", "rev-vdW-DF2 single points on 3 structures in our DFT code, with a search for lower electronic states, 2 runs (118 atoms): 1,985 to 2,728 s each on 16 vCPUs (Intel Xeon).", "optB88-vdW single points on 3 structures in our DFT code, with a search for lower electronic states, 2 runs (118 atoms): 896 to 1,323 s each on 16 vCPUs (AMD EPYC).", "RPBE single points on 3 structures in our DFT code, with a search for lower electronic states, 2 runs (118 atoms): 734 to 2,303 s each on 16 vCPUs (AMD EPYC, Intel Xeon).", "r²SCAN+rVV10 force constants by finite differences in our DFT code, 19 runs (37 to 118 atoms): 534 to 10,314 s each on 16 vCPUs (AMD EPYC, Intel Xeon)."]}